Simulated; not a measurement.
{"formula": "Pt2MnIn", "space_group": "Pmmn", "property": "orbital make-up of the electronic states", "method": {"name": "r²SCAN, with Löwdin's projections of the states", "program": "our DFT code", "known_error": "In our tests on 61 crystals, our DFT code and VASP agreed within 0.05 eV on a centre and 1 point on a share nine times in ten, but another choice of orbitals often changes a share by 10 to 60% of itself, and typically moves a centre by 0.1 eV, or by 0.3 for an early metal's d and 0.7 for a metal's p."}, "notes": ["Our DFT code projects the states on free atoms' orbitals, made orthogonal by Löwdin's method, and our own script averages over energy, so counts and shares are approximate.", "A shell's centre is the mean energy of the middle 80% of its filled states, over all its element's atoms, and its marks are the means around their 10% and 90% points. Its count includes its share of the bonds, so a formally empty shell has one too.", "Energies are from the Fermi level, and states are counted down to −12 eV, or −17 for In 5s and In 5p. A shell may have gaps between its marks, so its centre is a mean and needn't be a level. Weight in a distant band can pull a mark far out, and the centre too.", "Densities of states are of both spins, and are converged to about 5%, except beside narrow peaks and in dips. Those at the Fermi level are averaged over about 0.1 eV, so beside a steep edge they take in its tail.", "The rest of the states lies in shells that aren't named, such as most elements' outer s, or in no orbital, as between the atoms. Most metals' empty p shells aren't projected on, so their neighbours' counts and shares take in part of that weight.", "These states are calculated without spin–orbit coupling, which would split In 5p and Pt 5d.", "The remaining notes are on the crystal's structure and ground state.", "r²SCAN can give a metal moments that are too large, or that the real one lacks, and can choose the wrong order."], "caution": "The crystal's structure or ground state is in some doubt; see the notes after the results.", "structure": {"origin_choice": 2, "cell": {"a": 4.698, "b": 5.792, "c": 4.787}, "sites": [["Pt", "4e", 0.25, 0.5001, 0.2079], ["Mn", "2a", 0.25, 0.25, 0.7203], ["In", "2b", 0.25, 0.75, 0.7061]], "relaxed_in": "r²SCAN", "starting_structure": "a calculated one from the Alexandria database"}, "values": {"filled_shells": {"Pt 5d": {"electrons_per_atom": 9.1, "centre_eV": -3.54, "lower_mark_eV": -5.5, "upper_mark_eV": -1.7}, "Mn 3d": {"electrons_per_atom": 5.4, "centre_eV": -3.47, "lower_mark_eV": -5.2, "upper_mark_eV": -1.7}, "In 5s": {"electrons_per_atom": 1.2, "centre_eV": -6.94, "lower_mark_eV": -9.2, "upper_mark_eV": -1.8}, "In 5p": {"electrons_per_atom": 2.4, "centre_eV": -4.29, "lower_mark_eV": -7.2, "upper_mark_eV": -0.9}}, "states_at_the_fermi_level_per_eV_per_atom": 0.25, "mean_states_per_eV_per_atom_in_ranges_from_the_fermi_level": {"−1.5 to 0 eV": 0.4, "−0.3 to 0 eV": 0.26, "0 to 0.3 eV": 0.27, "0 to 1.5 eV": 0.47}, "shares_at_the_fermi_level_percent": {"Pt 5d": 33, "In 5p": 25, "Mn 3d": 18, "In 5s": 6, "the rest": 18}, "states_at_the_fermi_level_per_eV_per_atom_of_its_element": {"Pt 5d": 0.16, "Mn 3d": 0.18, "In 5s": 0.057, "In 5p": 0.25}}, "ground_state": {"method": "r²SCAN", "program": "our DFT code", "energy_above_hull_meV_per_atom": 70, "magnetic_order": "antiferromagnetic", "kind_of_order_is_decided_in_this_method": false}, "notes_on_the_results": {"notes": ["Within 1.5 eV of the Fermi level the density of states, per eV and atom and averaged over about 0.1 eV, is highest (0.84) at the lower end of that range. Within 1.5 eV of the Fermi level it is lowest (0.24) at −0.05 eV.", "The remaining notes are on the crystal's structure and ground state.", "The magnetic order is undecided, since the lowest states are too close to rank with confidence."]}, "run_times": {"this_property": ["Our DFT code, r²SCAN single point with density of states (16 atoms, 6×6×6 k-mesh, 12×12×12 k-mesh for the density of states, spin-polarised): 9.9 min on 16 vCPUs (Intel Xeon)."]}}